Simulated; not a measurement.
{"formula": "Nd3BeCrS7", "space_group": "P6_3", "property": "piezoelectric response", "method": {"name": "r²SCAN, from the Berry phases and stresses of strained cells, the Born charges and the vibrations at Γ, at 0 K, with those charges from Berry phases, and with the electronic permittivity in HSE06, in its magnetic order", "program": "our DFT code", "known_error": "In our tests of r²SCAN on three crystals like wurtzite, d₃₃ was 2 to 20% from the measured one, and a soft crystal's coefficients, or those whose electrons' and atoms' parts largely cancel, can be much further off; none of those tests used our PAW files with 4f in the core or was on a magnet."}, "notes": ["Perturbation theory here doesn't take r²SCAN with spin, so the electronic permittivity, on which k² and g rest in part, is HSE06's. In our tests HSE06's electronic permittivity was 5% below the measured one in MnO, and 7 to 25% below PBEsol+U's in four oxides.", "The coefficients are the independent ones of one domain, in Voigt's notation, with x along a and y in the plane of a and b. e is for a held strain, and d for a free crystal. Both change sign in the inverted crystal.", "The remaining notes are on the crystal's structure and ground state.", "Nd is calculated as trivalent, with its 4f electrons held in the core, so their moment and levels are left out. Its PAW file is pslibrary's, regenerated with an added f projector that was set by agreement with VASP.", "r²SCAN can choose the wrong magnetic order, or give one to a crystal that really has none."], "caution": "The crystal's structure or ground state is in some doubt; see the notes after the results.", "values": {"largest_longitudinal_e_C_per_m2": 0.86, "largest_longitudinal_d_pC_per_N": 12.3, "largest_shear_d_pC_per_N": 14.2, "size_of_hydrostatic_d_pC_per_N": 3.1, "largest_longitudinal_g_mV_m_per_N": 85.5, "largest_thickness_coupling_k2_percent": 5.1, "largest_shear_thickness_coupling_k2_percent": 4.2, "largest_clamped_film_e31f_C_per_m2": 0.55, "largest_harvesting_figure_GPa": 2.3, "e_C_per_m2": {"e14": -0.12, "e15": 0.23, "e31": 0.1, "e33": -0.86}, "d_pC_per_N": {"d14": -3.1, "d15": 5.5, "d31": 4.6, "d33": -12.3}, "elastic_constants_GPa": {"C11": 108, "C12": 30.5, "C13": 43.7, "C33": 103, "C44": 40.7}}, "structure": {"cell": {"a": 9.897, "c": 6.065}, "sites": [["Nd", "6c", 0.1518, 0.3926, 0], ["Be", "2b", "1/3", "2/3", 0.4134], ["Cr", "2a", 0, 0, 0.3169], ["S", "2b", "1/3", "2/3", 0.76], ["S", "6c", 0.0873, 0.22, 0.5725], ["S", "6c", 0.1056, 0.5823, 0.2858]], "relaxed_in": "r²SCAN", "starting_structure": "a calculated one from the Materials Project"}, "ground_state": {"method": "r²SCAN", "program": "our DFT code", "energy_above_hull_meV_per_atom": 32, "magnetic_order_without_4f_moments": "antiferromagnetic"}, "notes_on_the_results": {"notes": ["The longitudinal e is largest in size along c, at −0.86 C/m². Of that, −0.19 comes from the electrons with the atoms held, and −0.67 from the atoms' shifts, to which the vibration at 92 cm⁻¹ (46% S, 34% Cr and 20% Nd, by kinetic energy) gives −0.59.", "A plate's most nearly longitudinal thickness vibration has a coupling k² of up to 5.1%, with the plate's normal along c. Along it, the static permittivity with the cell held is 14.9, and the stiffness against stretching is 103 GPa. A shear thickness vibration's k² is up to 4.2%, with the normal along any direction 32° from c. Its motion is along (x, y, z) = (0.82, 0.03, −0.57) if the normal lies between x and z, with an e of 0.43 C/m² in size and a stiffness at zero field of 32.5 GPa. The static permittivity along that normal is 14.9.", "In a film that its substrate holds in the plane, the transverse coefficient e₃₁,f, which is the charge on its faces for a stretch in the plane, is up to 0.55 C/m² in size, with the film's normal along any direction 58° from c. With that normal, e₃₁,f is −0.55 C/m² for a stretch along (x, y, z) = (−0.52, 0.15, 0.84) if the normal lies between x and z, against +0.06 for one across that. Of the −0.55, −0.13 comes from the electrons with the atoms held, and −0.42 from the atoms' shifts, to which the vibration at 92 cm⁻¹ (46% S, 34% Cr and 20% Nd, by kinetic energy) gives −0.22. The harvesting figure e₃₁,f²/ε is up to 2.3 GPa, with the normal along any direction 58° from c, where the film's relative permittivity is 14.9.", "In size, the largest longitudinal d is 12.3 pC/N, along c. The largest voltage coefficient g of a plate with electrodes on its faces, which is d over the free crystal's permittivity, both along its normal, is 85.5 mV m/N, along c. The largest shear coefficient of any cut is 14.2 pC/N in size, with the field along any direction 33° from c, and the shear in a plane that contains the field. The hydrostatic coefficient, which is the polarisation that an equal pressure on all sides gives, is 3.1 pC/N in size. For a field along the polar axis, in whichever sense gives the larger result, the least of the three principal strain coefficients is −4.6 pC/N.", "For comparison, the crystal was relaxed again and calculated wholly in PBEsol, with a U of 2.8 eV on Cr. Its volume there is 4.2% smaller. Its gap on the k-mesh is then 1.04 eV. That gives a largest longitudinal e of 0.82 C/m² and d of 14.3 pC/N. That relaxation, and any run in PBEsol with phonons or Berry phases, count in this record's times, but not in its values.", "The remaining notes are on the crystal's structure and ground state.", "Without a U, the gap in r²SCAN of a compound with moments on an open d shell can be several times too narrow."]}, "run_times": {"this_property": ["Our DFT code, r²SCAN finite-difference Γ-point phonons with their ground state (24 atoms, 80 k-points, spin-polarised): 37 min on 16 vCPUs (AMD EPYC).", "Our DFT code, r²SCAN single point with Berry-phase polarisation, 30 runs (24 atoms, 96 k-points, spin-polarised): 28 to 91 s each on 16 vCPUs, summing to 31 min.", "Our DFT code, HSE06 single point (24 atoms, 36 k-points, spin-polarised): 14 min on 16 vCPUs (AMD EPYC).", "Our DFT code, HSE06 DFPT permittivity and Born charges with their ground state (24 atoms, 36 k-points, spin-polarised): 5.1 h on 32 vCPUs (AMD EPYC).", "Our DFT code, PBEsol+U single point (24 atoms, 36 k-points, spin-polarised): 63 s on 4 vCPUs (AMD EPYC).", "Our DFT code, PBEsol+U single point (24 atoms, 96 k-points, spin-polarised): 37 s on 16 vCPUs (AMD EPYC).", "Our DFT code, PBEsol+U relaxation (24 atoms, 36 k-points, spin-polarised, 8 steps): 2.1 min on 16 vCPUs (AMD EPYC).", "Our DFT code, PBEsol+U single point with band energies, 3 runs (24 atoms, 96 k-points, spin-polarised): from 36 s (bands at 4 k-points) to 60 s (bands at 59 k-points) on 16 vCPUs (AMD EPYC), summing to 2.3 min.", "Our DFT code, PBEsol+U DFPT Γ-point phonons, permittivity and Born charges with their ground state (24 atoms, 80 k-points, 288-point k-mesh for the field's response in a reduced basis, spin-polarised): 20 min on 32 vCPUs (AMD EPYC).", "Our DFT code, PBEsol+U single point with Berry-phase polarisation, 5 runs (24 atoms, 96 k-points, spin-polarised): 86 s to 3.0 min each on 16 vCPUs (AMD EPYC), summing to 11 min.", "Together these used 200 vCPU-hours."]}}